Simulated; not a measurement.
{"formula": "Ti3VS4", "space_group": "P2/m", "property": "magnetocrystalline anisotropy and orbital moments", "method": {"name": "r²SCAN with spin–orbit coupling, in the projected form, by second variation, summed by tetrahedra, without the spins' canting", "program": "dft", "known_error": "On 20 ferromagnetic metals in our tests, given their measured structures and orders, it had the measured easy direction for 16 and the anisotropy constant within a factor of two for 10, but another order can reverse its sign. r²SCAN has no unique form for spins that can tilt. On 60 random magnets with small cells, in the DFT code but with smearing, older PAW data and coarser k-meshes, the spin–orbit part in its multicollinear form, which we trust less, differed from the projected form's by a median of 21%, and had the other sign for 6."}, "notes": ["The anisotropy is for 0 K, and includes the dipolar energy. We haven't tested the orbital moments against measurements.", "The remaining notes are on the crystal's structure and ground state.", "Without a U, r²SCAN can turn an insulating sulfide or selenide with moments into a metal, as r²SCAN did GaV₄S₈ in our tests, though most such metals had no gap in HSE06 either.", "r²SCAN can give a metal moments that are too large, or that the real one lacks, and can choose the wrong order."], "caution": "The crystal's structure or ground state is in some doubt; see the notes after the results.", "values": {"anisotropy_constant_MJ_per_m3": 0.037, "anisotropy_energy_meV_per_magnetic_atom": 0.007, "easy_axis": "[0.03 0 1]", "hard_axis": "[1 0 −0.02]", "direction_is_clear_of_the_k_point_error": true, "spin_magnetisation_T": 0.08, "orbital_moments_μB": {"spins along [0.03 0 1]": {"Ti1": -0.019, "Ti2": -0.02, "Ti3": -0.014, "V": -0.019}, "spins along b": {"Ti1": -0.011, "Ti2": -0.013, "Ti3": -0.006, "V": -0.017}}}, "structure": {"cell": {"a": 5.767, "b": 3.404, "c": 6.233, "beta": 89.96}, "sites": [["Ti", "1a", 0, 0, 0], ["Ti", "1c", 0, 0, 0.5], ["Ti", "1e", 0.5, 0.5, 0], ["V", "1h", 0.5, 0.5, 0.5], ["S", "2m", 0.3364, 0, 0.7478], ["S", "2n", 0.1665, 0.5, 0.2511]], "relaxed_in": "r²SCAN", "starting_structure": "a calculated one from the Alexandria database"}, "ground_state": {"method": "r²SCAN", "program": "dft", "energy_above_hull_meV_per_atom": 87, "magnetic_order": "ferrimagnetic", "kind_of_order_is_decided_in_this_method": false}, "notes_on_the_results": {"notes": ["In the calculated order, spins are parallel out to 3.12 Å, and opposed in all of the Ti1–Ti3 pairs at 3.35 Å and in all of the Ti2–V pairs at 3.35 Å. An element's sites are numbered as they come in the structure. The real crystal's pattern can be another.", "Spin–orbit coupling is added to the collinear state by second variation. In r²SCAN the spin moments within atomic spheres are Ti1 −0.77, Ti2 −0.89, Ti3 0.58, V 1.97 μB. The magnetic atoms are taken to be those of Ti1, Ti2, Ti3 and V.", "The easiest direction is [0.03 0 1]. Spins along b cost 0.0070 meV per magnetic atom more, and along [1 0 −0.02], the hardest, 0.0209. The barrier between the first two is K = 0.0368 MJ/m³, to within about 0.0024 from the k-points and how they are summed.", "In meV per magnetic atom, the energy along b less that along [0.03 0 1] is made of +0.0066 from spin–orbit coupling in second variation with smearing, +0.0006 from removing the smearing and −0.0002 from the dipolar fields between the atoms (without a sample's shape). Half the change in each element's spin–orbit energy is Ti +0.0062, V −0.0024, S +0.0027. That splits what two elements cause together equally between them, and would add up to the first part if second order were exact.", "Orbital moments are means over a site's atoms, projected on orthogonalised (Löwdin) atomic orbitals, in second variation, and positive where parallel to the atom's spin.", "The anisotropy field 2|K|/M would be 1.09 T and the hardness 2.54, but no field, magnetic hardness or energy product is given as a value where μ₀M is under 0.2 T.", "The dipolar part is summed over the spin density of the run without spin–orbit coupling. It leaves out each atom's field on itself, taking an atom to be all the points that lie nearest to it. With touching spheres as the atoms, it would be −0.0015 meV per magnetic atom, in place of −0.0002.", "In its projected form, r²SCAN sees the spin density only along the direction that is being tested, so a tilt of the spins away from that direction has no exchange field. Symmetry lets the spins cant when they lie along some of these directions. The projected form leaves out the energy of that canting, which can exceed the whole anisotropy, and reverse its sign.", "The finest k-mesh has 2,880 points. The directions' energies are summed on it by tetrahedra, which have no smearing but converge more slowly with the k-mesh. The density, the spin and orbital moments and the elements' shares have a Gaussian smearing of 0.1 eV. The PAW data and the cutoff, of 429 eV, are the defaults of the DFT code.", "The remaining notes are on the crystal's structure and ground state.", "The magnetic order is undecided, since the lowest states are too close to rank with confidence."]}, "run_times": {"this_property": ["r²SCAN single point (8 atoms, 360 k-points, spin-polarised): 26 s on 4 vCPUs (Intel Xeon).", "NumPy and SciPy, dipolar sum over the spin density: 4 s on 4 vCPUs (Intel Xeon).", "r²SCAN single point with force-theorem magnetic anisotropy, continued from the converged state (8 atoms, 360 k-points, 2,880-point k-mesh for the non-self-consistent bands, spin-polarised): 4.3 min on 4 vCPUs (Intel Xeon).", "Together these used 19 vCPU-minutes."]}}